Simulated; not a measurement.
{"formula": "Ga2GeSe", "space_group": "I-42d", "property": "Bader charges", "method": {"name": "r²SCAN, with Bader's analysis of the density", "program": "our DFT code", "known_error": "In our tests on over 100 crystals, our DFT code's and VASP's mean charges of an element differed by 0.01 e in the median, and by about 0.3 e at most, in perchlorates, where our DFT code's match a calculation with all the electrons."}, "notes": ["A Bader charge is not an oxidation state: in a salt it's usually smaller, and in an alloy it also counts how the atoms share the space.", "Our own script averages the atoms' charges, and gives any maximum of the density on a bond between two like atoms of a non-metal or metalloid to those atoms."], "values": {"mean_charges_e": {"Ga": 0.61, "Ge": -0.41, "Se": -0.82}, "mean_basin_volumes_Å3": {"Ga": 18.6, "Ge": 26.5, "Se": 31.4}}, "structure": {"cell": {"a": 5.728, "c": 11.581}, "sites": [["Ga", "8d", 0.2283, 0.25, 0.125], ["Ge", "4a", 0, 0, 0], ["Se", "4b", 0, 0, 0.5]], "relaxed_in": "r²SCAN", "starting_structure": "a calculated one from the Alexandria database"}, "ground_state": {"method": "r²SCAN", "program": "our DFT code", "energy_above_hull_meV_per_atom": 0, "magnetic_order": "none"}, "notes_on_the_results": {"notes": ["The remaining notes are on the crystal's structure and ground state.", "At its size, the gap in r²SCAN is typically 20 to 40% too narrow, by our tests, and can be under half the real one."]}, "run_times": {"this_property": ["Our DFT code, r²SCAN single point with Bader charges (8 atoms, 200 k-points): 15 s on 4 vCPUs (AMD EPYC)."]}}